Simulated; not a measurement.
{"series": "The hops that limit the travel of guests with a vacancy of Nb in bcc Nb", "what_changes": "the guest", "about": "These values are gathered from the members' own records, and the series may have further members that aren't given here. A pair of members is compared in the methods that have both. The methods disagree on it if two put it in opposite orders, each by more than any stated margin, and it's otherwise too close to tell if one is within that margin. Signs are counted likewise. A percentage is null where the mean size is within the margin. Agreement between methods doesn't show that they're right.", "quantities": [{"quantity": "the migration volume, in Å³", "methods_and_checks": ["Plane-wave PAW DFT, from supercells' stresses, with each method on its own lattice. This kind missed its check against measurements. The main methods missed five measured migration volumes, all small and four of them in metals, by 93% of their mean size on average, and one in its sign. PBEsol came within 15% on average of ten activation volumes of diffusion in Cu, Ag, Au and Al, but those are mostly the vacancy's formation. Five interstitials' anisotropies at rest in bcc metals came within 4% on average, though four were measured only as one range. No compound or saddle's anisotropy was checked. The k-mesh suits the barrier and the migration volume, in which its error mostly cancels, but is coarse for each state's own relaxation volume and dipole. "], "members": [{"member": "Ag on a site of Nb paired with a vacancy of Nb", "note": "The atom that moves most is Ag.", "PBEsol": 1.0, "r²SCAN": 1.0, "RPBE": 1.2}, {"member": "Al on a site of Nb paired with a vacancy of Nb", "note": "The atom that moves most is Al.", "PBEsol": 1.5, "r²SCAN": 1.5, "RPBE": 1.8}, {"member": "Au on a site of Nb paired with a vacancy of Nb", "note": "The atom that moves most is Au.", "PBEsol": 0.8, "r²SCAN": 0.7, "RPBE": 1.2}, {"member": "Co on a site of Nb paired with a vacancy of Nb", "note": "The atom that moves most is Co.", "PBEsol": 2.5, "r²SCAN": 2.6, "RPBE": 3.2}, {"member": "Cr on a site of Nb paired with a vacancy of Nb", "note": "The atom that moves most is Cr.", "PBEsol": 2.9, "r²SCAN": 2.9, "RPBE": 4.3}, {"member": "Cu on a site of Nb paired with a vacancy of Nb", "note": "The atom that moves most is Cu.", "PBEsol": 2.1, "r²SCAN": 2.1, "RPBE": 2.3}, {"member": "Ga on a site of Nb paired with a vacancy of Nb", "note": "The atom that moves most is Ga.", "PBEsol": 1.8, "r²SCAN": 1.8, "RPBE": 2.1}, {"member": "Ge on a site of Nb paired with a vacancy of Nb", "note": "The atom that moves most is Ge.", "PBEsol": 2.0, "r²SCAN": 2.0, "RPBE": 2.4}, {"member": "In on a site of Nb paired with a vacancy of Nb", "note": "The atom that moves most is Nb.", "PBEsol": 0.1, "r²SCAN": 0.0, "RPBE": 0.1}, {"member": "Mg on a site of Nb paired with a vacancy of Nb", "note": "The atom that moves most is Nb.", "PBEsol": -0.3, "r²SCAN": -0.5, "RPBE": -0.1}, {"member": "Mn on a site of Nb paired with a vacancy of Nb", "note": "The atom that moves most is Mn.", "PBEsol": 4.2, "r²SCAN": 3.0, "RPBE": 5.7}, {"member": "Mo on a site of Nb paired with a vacancy of Nb", "note": "The atom that moves most is Mo.", "PBEsol": 0.2, "r²SCAN": -0.2, "RPBE": 0.5}, {"member": "Pd on a site of Nb paired with a vacancy of Nb", "note": "The atom that moves most is Pd.", "PBEsol": 1.0, "r²SCAN": 0.9, "RPBE": 1.3}, {"member": "Pt on a site of Nb paired with a vacancy of Nb", "note": "The atom that moves most is Pt.", "PBEsol": 0.9, "r²SCAN": 0.7, "RPBE": 1.4}, {"member": "Re on a site of Nb paired with a vacancy of Nb", "note": "The atom that moves most is Re.", "PBEsol": 0.2, "r²SCAN": -0.2, "RPBE": 0.7}, {"member": "Ru on a site of Nb paired with a vacancy of Nb", "note": "The atom that moves most is Ru.", "PBEsol": 0.8, "r²SCAN": 0.6, "RPBE": 1.3}, {"member": "Si on a site of Nb paired with a vacancy of Nb", "note": "The atom that moves most is Si.", "PBEsol": 2.3, "r²SCAN": 2.6, "RPBE": 2.7}, {"member": "Sn on a site of Nb paired with a vacancy of Nb", "note": "The atom that moves most is Nb.", "PBEsol": 0.5, "r²SCAN": 0.5, "RPBE": 0.5}, {"member": "Ta on a site of Nb paired with a vacancy of Nb", "note": "The atom that moves most is Ta.", "PBEsol": -0.3, "r²SCAN": -0.5, "RPBE": -0.2}, {"member": "Ti on a site of Nb paired with a vacancy of Nb", "note": "The atom that moves most is Nb.", "PBEsol": -0.5, "r²SCAN": -0.6, "RPBE": -0.3}, {"member": "W on a site of Nb paired with a vacancy of Nb", "note": "The atom that moves most is W.", "PBEsol": -0.2, "r²SCAN": -0.5, "RPBE": 0.1}, {"member": "Zn on a site of Nb paired with a vacancy of Nb", "note": "The atom that moves most is Zn.", "PBEsol": 2.0, "r²SCAN": 2.0, "RPBE": 2.2}, {"member": "a vacancy of Nb", "note": "The hop is a nearest neighbour's into the vacancy, and no other path was searched.", "PBEsol": -0.1, "r²SCAN": -0.3, "RPBE": 0.0}, {"member": "vanadium on a site of Nb paired with a vacancy of Nb", "note": "The atom that moves most is V.", "PBEsol": 1.3, "r²SCAN": 1.7, "RPBE": 2.0}], "agreement": {"margin": 0.7, "all methods": {"on_each_member's_sign": {"agree": 12, "disagree": 0, "too_close_to_tell": 12}, "on_each_pair's_order": {"agree": 173, "disagree": 0, "too_close_to_tell": 103}}, "r²SCAN against PBEsol": {"on_each_member's_sign": {"agree": 12, "disagree": 0, "too_close_to_tell": 12}, "on_each_pair's_order": {"agree": 180, "disagree": 0, "too_close_to_tell": 96}, "mean_difference": -0.121, "mean_absolute_difference_as_percent_of_the_mean_size": 15.3, "mean_absolute_difference_in_changes_between_members_as_percent_of_their_mean_size": 20.9}, "RPBE against PBEsol": {"on_each_member's_sign": {"agree": 15, "disagree": 0, "too_close_to_tell": 9}, "on_each_pair's_order": {"agree": 177, "disagree": 0, "too_close_to_tell": 99}, "mean_difference": 0.404, "mean_absolute_difference_as_percent_of_the_mean_size": 32.9, "mean_absolute_difference_in_changes_between_members_as_percent_of_their_mean_size": 27.0}}}]}